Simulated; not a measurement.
{"film": "amorphous Ga₂O₃", "defect": "an oxygen vacancy", "series": "Oxygen vacancies in amorphous Ga₂O₃, from site to site", "method": "Plane-wave PAW DFT in our DFT code, at the one k-point (¼, ¼, ¼) and at the film's own fixed lattice. r²SCAN found the structures, with the middle of a smooth cutoff at 330 eV in the searches and then at 540 eV. HSE06, DD-PBE0 and HISS are single points at those structures, at 510 eV. DD-PBE0 has 1/ε∞ = 0.307 of exact exchange, by the film's calculated ε∞, and HISS is a double range-separated hybrid. An even number of electrons was relaxed without spin, and then tested for a lower magnetic state in r²SCAN, but in the hybrids only at saddles with a narrow gap. \"HSE06, relaxed\" is no single point, but has each structure converged again in HSE06. At each charge DFT relaxed starting structures about the site, and for a full shell that stayed there a learned potential proposed more. The lowest form at the site was taken, which needn't be the lowest in the cell. Where hops were searched, it then settled, step by step, into any lower minimum that it reaches with its electrons kept, either over less than 0.2 eV or, if that minimum is no hop away, by a way no higher than its lowest hop. Values are for the settled form unless they say otherwise. A vacancy lies at that O site of the perfect film which is left over when all O are matched to those by the least movement, so it can move while trapped electrons stay on some of the same metals. An ionised one often settles at another site, and its main level then includes that move. Annealing, which wasn't done, would let an ionised one find lower sites and the glass close up further about it, and so raise its levels. A formation energy has the Fermi level at the conduction edge, counts O from ½O₂ and H from ½H₂ at rest, and has Kumagai and Oba's correction for a charge's images. A level (q/q′) is the Fermi level at which those charges tie. Levels are counted from the same method's conduction edge in the perfect cell, with its atoms at rest, so a negative one is in the gap and a positive one in the band. That edge is at Γ, from a 2×2×2 mesh. Electrons that spread over more than a quarter of the atoms are the band's, and give no value. Atoms' shares and charges, lengths and harmonic wavenumbers are r²SCAN's. A free energy adds the ideal gas and three modes for each atom that comes or goes, and no other change in the film's vibrations or edges. To see whether the glass itself had relaxed, each full shell's form was undone, with any missing O put back in the best of up to 25 holes. A form one hop away wasn't, and may include such a gain. It's the end of one of the lowest few hops, and others may end lower. In, Ga and Zn count as bonded to O within 2.65, 2.35 and 2.5 Å, and to H within 2.45, 2.2 and 2.25. A bond to O is broken or made if it passes that by 0.15 Å on both sides. Coordinates are in Å from the O, the vacant site, the H or the middle of two H.", "film's_making": "The film is modelled by 8 cubic, periodic and stoichiometric cells of 180 atoms, with no surface and no hydrogen of their own. A learned potential cooled each from a melt, at 10 K/ps from 1,900 to 700 K, at no pressure. r²SCAN relaxed the cells to zero pressure, though a cube keeps a shear stress of about 1 GPa, and aged them: it put a vacancy (neutral, and +2) or a proton at each O, or a hydride beside each metal atom, relaxed, undid that and relaxed again, and kept any form that was over 0.04 eV lower with no O–O or metal–metal bond. A wider search can still find lower ones. A sputtered or ALD film isn't made so, and its structure may differ.", "known_errors": "At 34 sites r²SCAN's search was repeated with twice the effort and another seed. Of their 60 forms, 49 kept their energy within 0.05 eV. Seven came out lower, by up to 0.4 eV (about 30% of r²SCAN's gap), and four higher, by up to 0.75. Forms in five compositions were relaxed again in cells eight times as large, in r²SCAN at the lower cutoff and with no new search. Some bare vacancies then gave their electrons to the band, and fell by 0.4 to 1.5 eV (30% of r²SCAN's gap or more), so the small cell can hold forms that a film wouldn't. They were all three neutral ones whose filled level lay within 0.3 eV of the conduction edge, three of 13 from there to 0.7, and seven of nine at +1 within 0.6, but none of 13 deeper forms. With electrons kept at the defect, 39 levels moved by 0.05 eV (root mean square; 4% of that gap), and 81 formation energies by 0.06, but 20 others, in which more than five atoms move over 0.5 Å, by 0.18 (15%). At the same structures, 16 r²SCAN levels differed in VASP by 0.04 eV, and 40 formation energies by 0.07 (root mean squares; 3 and 5% of the gap). From each method's conduction edge, 29 levels lay on average 0.57 eV higher in r²SCAN than in the RPA with G₀W₀'s edge, and 0.40 higher in HSE06 (19 and 14% of G₀W₀'s gap). DD-PBE0's and HISS's differed from the RPA's by 2 and 5% of it (root mean squares), though their gaps are 17% wider. Where the ionised vacancy barely stays at its site, how far it settles depends on the search. ", "lab_check": "We found no measured thermodynamic level or formation energy of this defect in an amorphous film, so those and their trends with composition are unchecked. In crystalline ZnO, each method makes the vacancy deep, with no stable +1 charge, as is observed. Its filled level's depth there was 32% (1.0 eV) less than its absorption peak's energy in HSE06, which misses our bar of 0.8 eV, and 9 to 11% less in DD-PBE0 and HISS. With no bar set, 53 neutral vacancies' filled levels in amorphous InGaZnO₄ were compared with the mean optical depths of states in two sorts of transistor, which were put down to vacancies only by comparison with DFT. On average HSE06's were 17 and 31% too shallow, DD-PBE0's 36 and 13% too deep, and HISS's within 15%. HSE06's gap of amorphous InGaZnO₄ is 21% under measured ones, and DD-PBE0's and HISS's are 8 to 9% over.", "cell": {"atoms": "Ga72 O108", "side_Å": 12.91, "film's_density_g/cm³": 5.26}, "site": "cell 6, site 144 (Ga3), an O that was chosen at random, apart from its cell's others, but its defect then led to a lower form of the cell, in which it needn't be a typical one", "that_O_in_the_perfect_film": {"its_metals_(and_how_many_O_each_has)": "Ga at 1.84 Å (4 O), Ga at 1.86 Å (5 O), Ga at 1.93 Å (4 O)", "Bader_charge_e": -1.32, "electron's_potential_energy_over_the_mean_at_O_eV": -0.05, "atoms_within_3.5_Å_xyz": "O 0.00 0.00 0.00; Ga 0.63 -0.49 1.66; Ga -0.34 1.82 -0.24; Ga 0.25 -1.19 -1.50; O 1.60 2.14 -0.23; O 1.11 -2.45 -0.52; O -2.37 1.25 -0.59; O 1.12 0.02 -2.59; O -0.41 0.70 2.72; O 0.05 -2.17 1.91; O -1.50 -1.70 -1.90; O 2.96 -0.43 -0.53; Ga 2.44 1.01 -1.61; O -0.60 2.39 -1.97; O 2.32 -0.11 2.32; O -0.94 3.07 1.11"}, "cell's_gap_eV": {"r²SCAN": 2.28, "HSE06": 3.42, "DD-PBE0": 4.73, "HISS": 4.48, "HSE06, relaxed": 3.45}, "calculated_static_permittivity_in_the_correction": 11.1, "charges": [{"charge": "+2", "starting_structures": "24, of which 11 went to another place or bonding", "has_settled_at_another_O_site": {"its_metals_(and_how_many_O_each_has)": "Ga at 1.82 Å (4 O), Ga at 1.86 Å (5 O), Ga at 2.16 Å (5 O)", "Bader_charge_e": -1.32, "electron's_potential_energy_over_the_mean_at_O_eV": 0.6}, "from_the_chosen_site_Å": 5.09, "film's_change": {"furthest_move": "O by 2.15 Å", "move_over_0.5_Å": "4 O and 4 Ga", "bonds_broken": "5 Ga–O", "bonds_made": "4 Ga–O"}, "atoms_within_3.5_Å_xyz": "O 1.59 0.94 0.40; O -1.52 -0.23 -1.40; Ga -2.22 0.81 -0.01; O -1.16 2.21 0.57; Ga 0.02 -0.41 -2.63; O -2.18 0.19 1.77; Ga 2.14 0.11 1.86; O 1.89 0.22 -2.28; Ga 2.34 1.59 -1.08; Ga -0.89 1.51 2.48; O 0.83 0.74 2.97; O 1.74 -1.73 2.12; O 0.78 -2.06 -2.40", "formation_energy_eV": {"r²SCAN": 4.17, "HSE06": 4.5, "DD-PBE0": 5.7, "HISS": 5.68, "HSE06, relaxed": 4.55}, "of_which_the_images'_correction_in_r²SCAN_eV": 0.42, "formation_energy_at_the_chosen_site,_before_it_settles_eV": {"r²SCAN": 4.87, "HSE06": 5.25, "DD-PBE0": 6.45, "HISS": 6.46, "HSE06, relaxed": 5.31}}, {"charge": "+1", "starting_structures": "6, of which 3 gave electrons to the conduction band", "trapped_electrons": {"of_the_highest_filled_level": "Ga with 3 O has 28% (and gains 0.42 e), Ga with 4 O has 16% (and gains 0.27 e)", "closest_of_those_metals": "Ga–Ga at 2.95 Å, against 3.14 in the perfect film"}, "film's_change": {"furthest_move": "Ga by 0.82 Å", "move_over_0.5_Å": "1 Ga", "bonds_made": "1 Ga–O"}, "trapped_electrons'_Kohn–Sham_level_eV": {"r²SCAN": -1.54, "HSE06": -2.21, "DD-PBE0": -3.36, "HISS": -2.88, "HSE06, relaxed": -2.21}, "formation_energy_eV": {"r²SCAN": 4.75, "HSE06": 4.9, "DD-PBE0": 5.56, "HISS": 5.74, "HSE06, relaxed": 4.93}, "of_which_the_images'_correction_in_r²SCAN_eV": 0.12}, {"charge": "0", "starting_structures": "31, of which 1 gave electrons to the conduction band", "trapped_electrons": {"of_the_highest_filled_level": "Ga with 3 O has 22% (and gains 0.59 e), Ga with 4 O has 20% (and gains 0.62 e)", "closest_of_those_metals": "Ga–Ga at 2.51 Å, against 3.14 in the perfect film"}, "film's_change": {"furthest_move": "Ga by 0.81 Å", "move_over_0.5_Å": "1 Ga", "bonds_made": "1 Ga–O"}, "atoms_within_3.5_Å_xyz": "Ga -0.25 1.57 -0.07; Ga 0.52 -0.22 1.50; O -2.33 1.05 -0.55; O 1.05 -2.35 -0.56; O 0.03 -1.95 1.86; O 1.72 2.10 -0.29; Ga 0.41 -1.69 -2.13; O 1.11 -0.06 -2.64; O -0.56 2.27 -1.82; O -0.38 0.77 2.89; O -1.46 -1.79 -1.99; O 3.00 -0.46 -0.56; Ga 2.46 0.95 -1.67; O 2.31 -0.04 2.27; O -0.93 3.06 1.14", "trapped_electrons'_Kohn–Sham_level_eV": {"r²SCAN": -1.59, "HSE06": -2.34, "DD-PBE0": -3.48, "HISS": -3.0, "HSE06, relaxed": -2.35}, "formation_energy_eV": {"r²SCAN": 3.65, "HSE06": 3.48, "DD-PBE0": 3.61, "HISS": 3.93, "HSE06, relaxed": 3.48}}], "level_(+2/0)_from_the_conduction_edge_eV": {"r²SCAN": -0.26, "HSE06": -0.51, "DD-PBE0": -1.04, "HISS": -0.87, "HSE06, relaxed": -0.53}, "stable_charge_at_the_conduction_edge,_before_any_hop": {"r²SCAN": "0", "HSE06": "0", "DD-PBE0": "0", "HISS": "0", "HSE06, relaxed": "0"}, "those_methods_agree_on_it": true, "levels_with_every_charge_at_the_chosen_site_eV": {"(+2/0)": {"r²SCAN": -0.61, "HSE06": -0.88, "DD-PBE0": -1.42, "HISS": -1.26, "HSE06, relaxed": -0.92}, "(+2/+1)": {"r²SCAN": -0.12, "HSE06": -0.35, "DD-PBE0": -0.89, "HISS": -0.72, "HSE06, relaxed": -0.39}, "(+1/0)": {"r²SCAN": -1.1, "HSE06": -1.42, "DD-PBE0": -1.95, "HISS": -1.8, "HSE06, relaxed": -1.45}}, "correlation_energy_U_there,_the_second_electron's_level_less_the_first's_eV": {"r²SCAN": -0.97, "HSE06": -1.07, "DD-PBE0": -1.06, "HISS": -1.08, "HSE06, relaxed": -1.06}, "notes": ["Adding this defect and undoing it lowered the cell by 0.10 eV in r²SCAN, so the search began again from the lower cell, in which the chosen O may have moved, and all values are counted from that."], "note_on_the_runs": "A run of rough relaxations has up to four, with the time of all and the steps of the longest.", "run_times": ["rough r²SCAN relaxations of a search, in our DFT code, 65 runs (179 to 180 atoms): 42 to 582 s each on 8 vCPUs (AMD EPYC, Intel Xeon).", "relaxations with a learned potential, and not DFT, 4 runs (179 atoms): 6 to 8 s each on one shared H100.", "r²SCAN relaxation and single point, in our DFT code, 7 runs (179 to 180 atoms): 186 to 531 s each on 8 vCPUs (AMD EPYC, Intel Xeon).", "rough r²SCAN relaxations of a search, in our DFT code, 20 runs (179 to 180 atoms): 155 to 2,644 s each on 4 vCPUs (AMD EPYC, Intel Xeon).", "single points in HSE06, DD-PBE0, HISS, with the search for lower states, in our DFT code, 3 runs (179 to 180 atoms): 42 to 173 s each on one H100.", "HSE06 relaxation and single point, in our DFT code, 3 runs (179 to 180 atoms): 22 to 66 s each on one H100.", "single points in HSE06, DD-PBE0, HISS, with the search for lower states, in our DFT code, 2 runs (179 atoms): 811 to 1,331 s each on 16 vCPUs (AMD EPYC, Intel Xeon).", "HSE06 relaxation and single point, in our DFT code, 2 runs (179 atoms): 467 to 598 s each on 16 vCPUs (AMD EPYC, Intel Xeon).", "the molecule O₂ in each method, in our DFT code (2 atoms): 46 s on one H200.", "r²SCAN force constants by finite differences, in our DFT code (180 atoms): 269 s on 8 vCPUs (Intel Xeon).", "single points in r²SCAN, HSE06, DD-PBE0, HISS, with the search for lower states, in our DFT code (180 atoms): 2,543 s on 32 vCPUs (AMD EPYC).", "single points in HSE06, with the search for lower states, in our DFT code (180 atoms): 646 s on 32 vCPUs (AMD EPYC)."]}